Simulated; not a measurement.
{"material": "amorphous SiO₂/largely crystalline HfO₂ with an oxide layer of U", "family": "dipole layers between amorphous silica and largely crystalline hafnia", "design": {"dopant": "U", "codopant": null, "share": 50}, "added_cations_1e14_per_cm2": {"U": 7.26}, "method": "Learned potentials made this structure. NEP89 quenched the two films, and PET-MAD relaxed them, and then, with every mass set to 25 u, melted the middle of the stack at 5000 K, held it at 3200 K for 4.5 ps, cooled it to 1400 K in 9 ps and then to 100 K, and relaxed it. r²SCAN at 500 eV (PAW, Γ point, dipole correction) then relaxed it for up to 12 steps, towards 0.12 eV/Å. Atoms tagged 0 stayed where the potentials put them, and those tagged 2 moved as one body. The undoped stacks' and crystalline oxides' values were calculated beforehand in the DFT code, with the same PAW files. A threshold shift is the vacuum step of a blank, which is the same stack with a layer of HfO₂, less this stack's.", "check_against_measurements": "This method missed its check: for six elements, differences between mean shifts were 0.32 V off, where 0.25 was allowed and predicting no change gives 0.44. That supports a large change's direction, and not its size. The other quantities are unchecked. No measured shift was compared for U.", "limits": "There is no silicon channel, gate metal or fixed charge, and the layer was put at the interface by hand. The potentials have no explicit long-range electrostatics. PET-MAD's energies favour large dipoles more than r²SCAN's do, so it probably exaggerates differences between layers. The slab's free faces can set its gap. The melt's height is fixed by an assumed volume for each oxide, which the added thickness mostly repeats.", "note": "This is one small glass. Its step scatters from glass to glass by 0.6 to 1.2 V, depending on the layer, so only the mean of many is a prediction. A state's shares are as the DFT code divides it among the atoms, and another division would give other shares.", "zero_of_the_shifts": "The blank only adds HfO₂ to HfO₂, which should shift nothing, yet its vacuum step lies 0.26 ± 0.05 V from that of the stack with no layer, for an unknown cause. So the zero of these shifts is unsure by about that much, and those from the blank were mostly more negative than the measured ones.", "threshold_shift_of_all_cells_V": {"mean": -0.264, "standard_error": 0.067, "cells": 119, "mean_from_the_stack_with_no_layer": -0.005}, "r2SCAN": {"vacuum_step_hafnia_less_silica_eV": -1.324, "slab_gap_eV": 1.891, "highest_filled_state_shares": {"O": 0.8, "Si": 0.0, "Hf": 0.01, "U": 0.19}, "lowest_empty_state_shares": {"O": 0.1, "Si": 0.0, "Hf": 0.0, "U": 0.89}, "threshold_shift_V": -1.062, "largest_force_left_eV_per_angstrom": 0.089, "dopants": {"U": {"effective_coordination_number": 4.42, "oxygen_bond_angstrom": 2.006, "share_of_its_oxygens_on_Si": 0.36, "share_of_its_oxygens_on_Hf": 0.21}}, "Si_O_Si_bridges": 41, "oxygens_on_one_Si": 13, "O_O_bonds": 0}, "structure_from_the_learned_potentials": {"cell_angstrom": [10.5, 10.5, 31.0], "elements": "O Si Si Si O O O Si O O O Si Si O Si O Si Si Si O Si O O Si O O O Si Si O O O O O Si O O Si O O Si O O O O Si O O Si O O O O Si O Si O O O Si Si O O Si O O O O O O O O Hf O O Hf O O O O Hf O O Hf Hf O Hf O O O Hf O Hf O O O O O Hf O Hf O O O Hf O O Hf O O Hf Hf O O Hf O O O O Hf Hf O O O O Hf O Hf O O Hf O O O Hf O O O Hf O Hf O O Hf O O O O O O O U O U U U O U O U O O O O U O O O U O O O O O O O", "tags": "11100011111001000110111001011001110001011000001100101011000001110010000121212211121221122211111221212111221211112122221122111122221211222222112111111111111111111111111111111111", "positions_angstrom": [[3.274, 3.891, 12.464], [3.548, 5.427, 12.956], [6.635, 7.047, 9.388], [1.159, 3.825, 6.209], [6.919, 7.622, 6.225], [6.469, 1.469, 6.446], [10.014, 4.105, 10.111], [10.416, 2.707, 10.91], [1.118, 2.35, 15.25], [7.703, 0.775, 11.579], [4.031, 9.306, 11.298], [8.874, 3.632, 6.535], [10.361, 4.846, 8.71], [8.685, 7.514, 16.944], [3.841, 4.795, 6.013], [1.033, 4.197, 7.796], [7.846, 0.888, 7.124], [7.15, 1.235, 10.137], [4.188, 0.068, 10.279], [4.77, 3.497, 5.614], [7.149, 4.351, 10.851], [9.973, 1.327, 10.099], [5.486, 3.671, 16.161], [8.081, 8.376, 7.109], [1.217, 0.791, 8.446], [4.747, 5.315, 14.026], [1.856, 8.238, 7.627], [4.502, 3.522, 17.444], [0.398, 0.055, 9.617], [8.982, 2.022, 6.828], [10.392, 9.069, 9.079], [6.757, 4.585, 12.31], [5.999, 7.713, 10.7], [0.755, 1.563, 18.042], [2.26, 1.358, 7.343], [3.602, 4.779, 7.612], [3.718, 9.927, 8.836], [1.63, 7.458, 14.077], [2.317, 4.683, 5.421], [7.252, 2.908, 10.175], [3.086, 2.922, 11.18], [7.567, 8.204, 8.668], [1.594, 2.268, 6.194], [10.159, 4.002, 5.583], [4.715, 6.122, 5.691], [6.066, 3.047, 6.497], [1.093, 8.24, 12.759], [5.663, 0.637, 10.006], [0.318, 7.854, 8.102], [0.245, 6.421, 8.876], [9.995, 10.353, 12.924], [8.157, 9.908, 6.568], [6.042, 6.788, 15.899], [4.162, 3.597, 8.555], [7.913, 4.907, 16.464], [0.99, 9.847, 12.495], [7.372, 3.883, 5.973], [3.384, 2.216, 8.156], [7.768, 0.681, 8.709], [3.17, 9.232, 7.46], [5.41, 7.195, 6.701], [3.991, 3.81, 10.114], [7.314, 5.614, 9.862], [4.828, 7.95, 11.81], [5.585, 6.609, 8.216], [2.811, 0.039, 6.567], [3.535, 1.366, 11.038], [9.612, 7.793, 6.982], [8.996, 4.578, 7.857], [4.389, 8.449, 6.769], [5.712, 3.369, 8.069], [1.248, 10.134, 10.918], [4.258, 10.454, 25.151], [7.159, 8.654, 21.927], [5.73, 10.455, 23.766], [3.326, 0.038, 21.434], [2.966, 8.712, 25.523], [8.25, 6.954, 23.571], [9.928, 10.387, 19.89], [9.686, 8.676, 21.746], [0.525, 1.66, 20.209], [8.254, 3.454, 23.572], [4.584, 10.279, 19.633], [4.258, 3.455, 25.153], [6.842, 5.208, 24.057], [4.672, 7.02, 20.011], [0.689, 5.405, 19.988], [5.725, 6.956, 23.763], [0.159, 1.704, 25.574], [0.159, 8.706, 25.576], [5.986, 1.564, 19.783], [4.385, 1.985, 18.132], [8.37, 3.294, 21.381], [7.092, 1.62, 21.865], [9.285, 2.597, 19.615], [3.005, 10.456, 23.565], [5.406, 8.704, 25.579], [1.883, 8.744, 21.89], [9.51, 3.454, 25.154], [1.926, 7.021, 19.962], [1.592, 5.209, 24.052], [9.946, 7.085, 19.823], [1.891, 1.698, 21.938], [8.069, 6.08, 14.31], [1.595, 1.707, 24.05], [0.474, 6.958, 23.761], [9.618, 5.0, 21.218], [6.845, 1.705, 24.059], [1.649, 3.48, 19.997], [9.696, 1.658, 21.836], [5.912, 8.638, 20.275], [8.562, 6.874, 21.425], [5.73, 3.456, 23.766], [7.162, 5.211, 21.936], [1.594, 8.707, 24.049], [0.479, 10.457, 23.76], [0.157, 5.206, 25.576], [5.404, 5.206, 25.579], [7.185, 6.907, 19.999], [3.039, 3.472, 21.492], [9.508, 6.956, 25.153], [8.256, 10.449, 23.573], [4.346, 5.035, 21.504], [1.966, 0.039, 19.962], [0.502, 7.415, 15.216], [8.533, 10.446, 21.495], [3.003, 3.457, 23.569], [9.513, 10.453, 25.152], [8.216, 5.208, 25.527], [8.219, 1.707, 25.528], [0.6, 8.722, 20.292], [2.963, 5.211, 25.522], [7.119, 10.383, 20.025], [2.348, 8.967, 17.928], [6.844, 8.706, 24.056], [2.998, 6.965, 23.567], [0.478, 3.458, 23.761], [2.966, 1.708, 25.522], [4.255, 6.957, 25.151], [5.407, 1.705, 25.579], [3.277, 6.991, 21.45], [7.447, 2.613, 14.117], [8.216, 8.705, 25.529], [5.864, 5.316, 20.184], [7.349, 9.395, 14.863], [3.95, 6.558, 11.824], [1.831, 5.275, 21.878], [4.32, 1.902, 21.094], [4.886, 4.512, 18.641], [2.199, 5.995, 13.676], [5.002, 0.885, 13.848], [8.907, 1.28, 17.592], [1.522, 2.842, 10.866], [6.566, 4.963, 14.916], [8.544, 1.195, 13.521], [9.537, 6.144, 16.029], [0.491, 4.961, 17.933], [3.268, 0.056, 17.788], [4.833, 9.761, 16.3], [1.018, 3.376, 16.713], [2.164, 0.098, 13.296], [6.135, 8.418, 18.177], [3.006, 3.865, 16.915], [9.364, 3.009, 16.968], [6.746, 8.675, 16.431], [2.776, 0.63, 16.047], [8.458, 9.973, 17.563], [4.408, 8.815, 21.721], [3.953, 9.993, 14.272], [9.722, 2.667, 12.336], [9.166, 0.944, 15.369], [6.767, 3.439, 20.103], [5.203, 8.417, 13.294], [2.858, 8.387, 14.699], [0.03, 4.779, 15.224], [6.956, 1.665, 17.996]]}, "structure_after_r2SCAN": {"cell_angstrom": [10.5, 10.5, 31.0], "elements": "O Si Si Si O O O Si O O O Si Si O Si O Si Si Si O Si O O Si O O O Si Si O O O O O Si O O Si O O Si O O O O Si O O Si O O O O Si O Si O O O Si Si O O Si O O O O O O O O Hf O O Hf O O O O Hf O O Hf Hf O Hf O O O Hf O Hf O O O O O Hf O Hf O O O Hf O O Hf O O Hf Hf O O Hf O O O O Hf Hf O O O O Hf O Hf O O Hf O O O Hf O O O Hf O Hf O O Hf O O O O O O O U O U U U O U O U O O O O U O O O U O O O O O O O", "tags": "11100011111001000110111001011001110001011000001100101011000001110010000121212211121221122211111221212111221211112122221122111122221211222222112111111111111111111111111111111111", "positions_angstrom": [[3.446, 3.79, 12.501], [3.813, 5.316, 12.974], [6.679, 7.012, 9.35], [1.159, 3.825, 6.209], [6.919, 7.622, 6.225], [6.469, 1.469, 6.446], [10.005, 4.06, 10.108], [10.5, 2.681, 10.916], [1.644, 2.172, 14.995], [7.792, 0.669, 11.54], [4.12, 9.226, 11.301], [8.874, 3.632, 6.535], [10.361, 4.846, 8.71], [9.022, 7.129, 16.818], [3.841, 4.795, 6.013], [1.033, 4.197, 7.796], [7.846, 0.888, 7.124], [7.174, 1.18, 10.14], [4.211, 0.014, 10.287], [4.77, 3.497, 5.614], [7.346, 4.315, 10.771], [10.068, 1.277, 10.16], [5.924, 3.33, 15.876], [8.081, 8.376, 7.109], [1.217, 0.791, 8.446], [5.074, 5.157, 13.96], [1.856, 8.238, 7.627], [5.087, 3.227, 17.252], [0.467, 0.014, 9.631], [8.982, 2.022, 6.828], [10.392, 9.069, 9.079], [7.082, 4.568, 12.26], [6.116, 7.675, 10.682], [1.342, 1.243, 17.849], [2.26, 1.358, 7.343], [3.602, 4.779, 7.612], [3.718, 9.927, 8.836], [1.889, 7.371, 14.086], [2.317, 4.683, 5.421], [7.291, 2.847, 10.167], [3.16, 2.889, 11.189], [7.567, 8.204, 8.668], [1.594, 2.268, 6.194], [10.159, 4.002, 5.583], [4.715, 6.122, 5.691], [6.066, 3.047, 6.497], [1.362, 8.121, 12.739], [5.692, 0.581, 10.048], [0.318, 7.854, 8.102], [0.245, 6.421, 8.876], [10.21, 10.206, 12.823], [8.157, 9.908, 6.568], [6.578, 6.643, 15.555], [4.162, 3.597, 8.555], [8.223, 4.566, 16.298], [1.217, 9.719, 12.438], [7.372, 3.883, 5.973], [3.384, 2.216, 8.156], [7.768, 0.681, 8.709], [3.17, 9.232, 7.46], [5.41, 7.195, 6.701], [4.029, 3.796, 10.119], [7.378, 5.578, 9.783], [4.952, 7.867, 11.779], [5.585, 6.609, 8.216], [2.811, 0.039, 6.567], [3.553, 1.324, 11.021], [9.612, 7.793, 6.982], [8.996, 4.578, 7.857], [4.389, 8.449, 6.769], [5.712, 3.369, 8.069], [1.412, 10.03, 10.851], [4.96, 10.095, 24.942], [7.851, 8.299, 21.697], [6.432, 10.096, 23.558], [4.0, -0.321, 21.256], [3.667, 8.353, 25.315], [8.952, 6.594, 23.363], [10.581, 10.044, 19.656], [10.382, 8.339, 21.524], [1.177, 1.324, 20.04], [8.955, 3.095, 23.364], [5.222, 9.957, 19.431], [4.96, 3.096, 24.945], [7.544, 4.848, 23.849], [5.346, 6.68, 19.805], [1.356, 5.068, 19.791], [6.427, 6.597, 23.555], [0.861, 1.345, 25.366], [0.86, 8.347, 25.368], [6.637, 1.228, 19.638], [4.987, 1.717, 18.006], [9.013, 2.967, 21.195], [7.764, 1.258, 21.656], [9.862, 2.199, 19.435], [3.706, 10.096, 23.357], [6.108, 8.344, 25.371], [2.577, 8.403, 21.662], [10.212, 3.095, 24.946], [2.61, 6.676, 19.744], [2.293, 4.85, 23.844], [10.624, 6.743, 19.626], [2.56, 1.351, 21.74], [8.642, 5.686, 14.187], [2.297, 1.348, 23.842], [1.176, 6.599, 23.553], [10.284, 4.641, 20.995], [7.547, 1.346, 23.851], [2.291, 3.122, 19.795], [10.37, 1.311, 21.64], [6.579, 8.296, 20.042], [9.23, 6.542, 21.206], [6.432, 3.097, 23.558], [7.845, 4.883, 21.718], [2.296, 8.348, 23.841], [1.181, 10.097, 23.552], [0.858, 4.847, 25.368], [6.105, 4.847, 25.371], [7.864, 6.58, 19.757], [3.702, 3.122, 21.293], [10.21, 6.596, 24.945], [8.958, 10.09, 23.365], [5.013, 4.67, 21.252], [2.623, -0.261, 19.786], [0.728, 7.237, 15.18], [9.205, 10.089, 21.279], [3.704, 3.098, 23.361], [10.214, 10.094, 24.944], [8.918, 4.848, 25.319], [8.921, 1.348, 25.32], [1.281, 8.381, 20.061], [3.664, 4.852, 25.314], [7.789, 10.046, 19.8], [2.797, 8.799, 17.706], [7.545, 8.346, 23.848], [3.7, 6.605, 23.359], [1.179, 3.098, 23.553], [3.668, 1.349, 25.314], [4.957, 6.598, 24.943], [6.108, 1.346, 25.371], [3.955, 6.638, 21.238], [7.692, 2.484, 14.012], [8.918, 8.345, 25.321], [6.544, 4.985, 19.953], [7.754, 9.308, 14.607], [4.147, 6.438, 11.808], [2.514, 4.926, 21.669], [4.984, 1.552, 20.929], [5.614, 4.234, 18.373], [2.522, 5.926, 13.74], [5.278, 0.752, 13.705], [9.51, 0.977, 17.475], [1.592, 2.904, 10.872], [6.98, 4.697, 14.667], [8.738, 1.013, 13.422], [9.941, 5.757, 15.98], [1.062, 4.676, 17.772], [3.82, -0.165, 17.681], [5.251, 9.576, 16.166], [1.598, 3.091, 16.524], [2.371, -0.012, 13.249], [6.672, 8.152, 17.929], [3.562, 3.615, 16.854], [9.974, 2.748, 16.845], [7.231, 8.484, 16.177], [3.298, 0.572, 15.973], [8.966, 9.68, 17.221], [5.105, 8.468, 21.509], [4.196, 9.902, 14.196], [9.84, 2.59, 12.361], [9.49, 0.854, 15.206], [7.394, 3.099, 19.948], [5.399, 8.325, 13.242], [3.078, 8.326, 14.718], [0.544, 4.522, 15.11], [7.589, 1.392, 17.834]]}, "run_times": ["melt and quench of 2 cells with the learned potential PET-MAD, 64 runs (176 atoms): 2,322 to 5,152 s each on 4 vCPUs (AMD EPYC, Intel Xeon).", "r²SCAN relaxation, 127 runs (176 atoms): 468 to 9,899 s each on 16 vCPUs (AMD EPYC, Intel Xeon).", "HSE06 single point, 4 runs (176 atoms): 691 to 1,403 s each on 16 vCPUs (AMD EPYC, Intel Xeon)."]}